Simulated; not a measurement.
{"formula": "La2Ni2Ga", "space_group": "P4/mbm", "property": "optical response and colour of a metal", "method": {"name": "r²SCAN", "program": "dft", "known_error": "In our tests on 21 metals, its reflectance near 633 nm missed the measured one by 4 percentage points in the median, but by 19 to 28 in copper, TiN and AuAl₂, and in an earlier test by 38 in VN."}, "notes": ["The spectrum is that of independent particles, without local fields or spin–orbit coupling. The free electrons' damping isn't calculated, but taken as 0.1 eV. The transitions between bands are smeared by 0.1 eV, and their lifetimes, which would smooth peaks and dips, are left out.", "A reflectance is a flat surface's at normal incidence, and the colour is that of its mirror reflection in daylight. They and ε are means over polarisations. The film is free-standing and has that mean ε, and the sunlight is AM1.5G. The sphere is far smaller than the wavelength, and a value for a range is a mean over photon energy.", "r²SCAN misplaces the f levels of La, so the transitions from or to them are unreliable.", "The lowest plasmon is taken as the first energy at which ε₁ rises through zero with an ε₂ under 2, or under 5 if that zero is sharp. The strongest peak of energy loss can lie far higher. Over 8 eV ε₁ often grazes zero, so the plasmon can be many eV wide, and another zero could have counted. Its energy hasn't been tested against measurement."], "caution": "The crystal's structure or ground state is in some doubt; see the notes after the results.", "values": {"unscreened_plasma_energy_of_free_electrons_eV": 3.73, "least_unscreened_plasma_energy_over_polarisations_eV": 3.45, "polarisation_of_plasmon_and_onset": "along c", "lowest_plasmon_eV": 12.28, "interband_onset_eV": null, "reflectance_percent": {"450 nm": 57, "550 nm": 57, "633 nm": 56, "650 nm": 56}, "permittivity_at_633_nm": {"ε1": -1.3, "ε2": 20}, "interband_ε2": {"0.5 eV": 79, "0.75 eV": 59, "1 eV": 35, "1.25 eV": 28, "1.5 eV": 27, "2 eV": 21, "3 eV": 13, "5 eV": 7.7}, "plasmonic_quality_−ε1/ε2_at_633_nm": 0.07, "colour_CIELAB": {"L*": 80, "a*": -1, "b*": 1, "C*": 1}, "sunlight_absorbed_by_an_opaque_piece_percent": 38, "daylight_through_a_10_nm_film_percent": 21, "width_of_hyperbolic_range_eV": 0.0, "absorption_of_a_small_sphere_in_water_um2_per_um3": {"400 to 700 nm": 16, "700 to 1350 nm": 4.9}, "mean_interband_ε2_from_800_to_2500_nm": 43}, "structure": {"cell": {"a": 7.378, "c": 3.886}, "sites": [["La", "4g", 0.1848, 0.6848, 0], ["Ni", "4h", 0.3822, 0.8822, 0.5], ["Ga", "2b", 0, 0, 0.5]], "relaxed_in": "r²SCAN", "starting_structure": "a calculated one from the Alexandria database"}, "ground_state": {"method": "r²SCAN", "program": "dft", "energy_above_hull_meV_per_atom": 64, "magnetic_order": "none"}, "notes_on_the_results": {"notes": ["The free electrons' plasma energy is 3.73 eV (3.5 across c and 4.2 along c). The plasmon is given for light polarised along c, where the crystal conducts best. That polarisation's ε₁ first rises through zero at 1.15 eV, but with an ε₂ of 26 that is too damped to count as a plasmon. The lowest zero that is sharp, or has little loss, is the plasmon at 12.28 eV.", "For light polarised along c, the ε₂ of the transitions between bands is already over 1 at 0.3 eV, the lowest energy that is looked at, so no onset is given. A clear window, in which it stays under 1 just above the plasmon, is looked for only where the plasmon lies under 5 eV.", "At 633 nm, by axis, ε is −3.1 + 17i across c and 2.1 + 26i along c.", "The absorption of a small sphere of it in water has no strong, clear peak between 0.5 and 5 eV, but rises to 72 μm² per μm³ by 5 eV. The sphere's plasmon needs ε₁ near −3.5 and a small ε₂.", "From 1.16 eV to 2.09 eV, ε₁ is negative for one polarisation and positive for another. But to count as hyperbolic it has to be larger in size than ε₂ in both, and no such range is 0.05 eV wide. Within that stretch it comes nearest at 1.68 eV, where ε is −10 + 22i across c and 3.2 + 26i along c.", "The remaining notes are on the crystal's structure and ground state.", "Another structure of this formula, one from Alexandria in space group C2/c, lies 51 meV per atom below the crystal."]}, "run_times": {"this_property": ["r²SCAN single point with independent-particle optics (10 atoms, 300 k-points, 150-point k-mesh for the optics, 203 bands, k·p interpolation between the k-points): 2.1 min on 4 vCPUs (Intel Xeon)."]}}